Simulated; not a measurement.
{"formula": "InPa2Se6", "space_group": "C2/m", "property": "band gap", "method": {"name": "HSE06, without phonons or spin–orbit coupling", "program": "dft", "known_error": "In our tests HSE06 left no gap in two magnets that are measured to have one of about 1 eV or more."}, "notes": ["The calculation keeps the crystal's symmetry, so it could miss a gap that needs orbitals or charges to order, or atoms to pair.", "The remaining notes are on the crystal's structure and ground state.", "Few compounds of Pa have been made, so a missing competing phase is likelier than usual.", "A partly filled 5f shell has several states in r²SCAN, and a calculation can end in one that is up to 0.1 eV per atom above the lowest, with another gap and another ranking of the magnetic orders.", "r²SCAN puts the filled 5f levels of protactinium too high and the empty ones too low, which can close a gap.", "r²SCAN+rVV10 can give a metal moments that are too large, or that the real one lacks, and can choose the wrong order."], "caution": "The crystal's structure or ground state is in some doubt; see the notes after the results.", "values": {"band_gap_eV": 0.0, "sizes_of_the_largest_moments_within_atomic_spheres_μB": {"Pa": 0.5}}, "structure": {"cell": {"a": 12.789, "b": 3.973, "c": 8.909, "beta": 91.1}, "sites": [["In", "2a", 0, 0, 0], ["Pa", "4i", 0.2593, 0, 0.272], ["Se", "4i", 0.0783, 0, 0.7309], ["Se", "4i", 0.345, 0, 0.9442], ["Se", "4i", 0.3536, 0, 0.5705]], "relaxed_in": "r²SCAN+rVV10", "starting_structure": "a calculated one from the Alexandria database"}, "ground_state": {"method": "r²SCAN+rVV10", "program": "dft", "energy_above_hull_meV_per_atom": 7, "band_gap_eV": 0.0, "band_gap_with_spin_orbit_eV": 0.0, "magnetic_order": "antiferromagnetic", "kind_of_order_is_decided_in_this_method": false}, "notes_on_the_results": {"notes": ["The remaining notes are on the crystal's structure and ground state.", "The ground state's moments on protactinium are the spins alone, without the orbital moments that spin–orbit coupling brings. The real moments on protactinium, and their order, may be quite different, or they may vanish.", "The magnetic order is undecided, since the lowest states are too close to rank with confidence.", "Spin–orbit coupling takes the ground state's density of states at the Fermi level from 0.29 to 0.41 per eV per atom."]}, "run_times": {"this_property": ["HSE06 single point with band energies, 2 runs (18 atoms, 54 k-points, bands at 9 k-points, spin-polarised): 24 to 28 min each on 32 vCPUs.", "PBEsol+U single point, 3 runs (18 atoms, 12 k-points, spin-polarised): 34 to 90 s each on 4 vCPUs, summing to 2.9 min.", "PBEsol+U search for the lowest filling of the orbitals (18 atoms, 12 k-points, spin-polarised, light settings): 8.9 min on 16 vCPUs (Intel Xeon).", "Together these used 30 vCPU-hours."]}}